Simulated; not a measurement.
{"material": "amorphous In₉₅Ge₅ oxide", "family": "amorphous oxide semiconductors", "design": {"base": "In", "second": "Ge", "second_percent": 5, "third": null, "third_percent": 0, "fourth": null, "fourth_percent": 0}, "nominal_atomic_percent": {"Ge": 1.98, "In": 37.62, "O": 60.4}, "method": "One cell of this glass, which learned potentials quenched from the melt and DFT then relaxed. One cell's values scatter about the glass's. Springs kept the hot anions from pairing. So fast a quench leaves more disorder than a real glass has, and the composition may really crystallise or unmix. VASP then calculated the cells in r²SCAN+rVV10 at one k-point, without spin. A cell counts as relaxed if no force is over 0.15 eV/Å. A learned potential proposes how the ions follow a strain or a field, and directions in which it slides are pinned. That can leave one cell's modulus a fifth too high. The moduli are Voigt's averages, an upper bound. Neighbours are counted within 1.32 times the cation's usual distance to its three nearest anions, and their means are over the cations. The mean bond length averages each kind of bond's median. The formation energy is from the elements' crystals and molecules, whose runs had their own cutoff and k-meshes, with no correction. The electrons' responses are plain r²SCAN's. ε∞ is from our DFT code, by perturbation theory on a 3×3×3 mesh, with the cells as VASP had relaxed them. The ions' part of κ is VASP's, with Born charges from a finite field at one k-point. The spectrum is VASP's, of independent electrons on a 3×3×3 mesh, with the empty bands raised by HSE06's shift. Tauc's line is fitted where α is 30,000 to 200,000 per cm, and no gap is given where it ends well below the cells' lowest transitions. The index is at 633 nm, from our DFT code's ε∞, with that spectrum's dispersion.", "check_against_measurements": {"summary": "Against measurements on dense films and bulk glasses of oxides and oxynitrides, this method's mean error, and its root-mean-square error in a change, were: density 1% low and 5% (45 cases); Young's modulus 18% low and 21% (29 cases); index 1% high and 3% (34 cases); dielectric constant κ 3% low and 37% (76 cases); Tauc gap 13% low and 23% (31 cases, and 1 with no value). Over amorphous materials of all sorts, they were 1% high and 2% for 50 bond lengths, and 1% high and 13% for 53 coordination numbers. No formation energy or thermal conductivity was compared. Those cases had ε∞ from VASP's finite field at one k-point, so the index and κ with our DFT code's ε∞ haven't been compared with measurements.", "properties": {"density": {"bar": "met", "least_change_taken_as_resolved": "12%"}, "Young's modulus": {"bar": "missed, with an error in a change of 21% (23% among films), against a bar of 11% and 64% for predicting no change", "least_change_taken_as_resolved": "26%"}, "refractive index": {"bar": "missed, with an error in a change of 4.1% among films, against a bar of 3.5% and 19% for predicting no change", "least_change_taken_as_resolved": "7%"}, "dielectric constant κ": {"bar": "missed, with an error in a change of 37% (45% among films), against a bar of 15% and 90% for predicting no change", "least_change_taken_as_resolved": "57%"}, "mean bond length": {"bar": "missed, with an error in a change of 2.7% among films, against a bar of 2% and 22% for predicting no change", "least_change_taken_as_resolved": "4%"}, "mean coordination number": {"bar": "missed, with an error in a change of 13% (15% among films), against a bar of 10% and 69% for predicting no change", "least_change_taken_as_resolved": "17%"}}}, "atoms_in_the_cell": {"Ge": 2, "In": 38, "O": 61}, "density_g_per_cm3": 6.771, "youngs_modulus_gpa": 120.148, "mean_coordination": 5.625, "mean_bond_length_angstrom": 2.153, "formation_energy_ev_per_atom": -1.775, "static_dielectric_constant": 14.304, "refractive_index": 2.203, "bulk_modulus_gpa": 121.559, "shear_modulus_gpa": 44.99, "electronic_dielectric_constant": 4.516, "hse06_gap_between_levels_at_gamma_ev": 2.129, "failures": [], "structure_from_the_learned_potential": {"cubic_cell_side_angstrom": 11.055, "positions_angstrom": {"Ge": [[9.944, 3.017, 1.199], [9.814, 9.731, 8.537]], "In": [[8.843, 3.577, 4.383], [1.63, 5.053, 0.637], [6.774, 6.008, 5.116], [6.514, 2.007, 6.034], [6.534, 7.967, 7.77], [7.011, 5.308, 9.349], [9.736, 7.217, 6.307], [6.459, 9.393, 5.108], [7.453, 0.29, 2.836], [4.542, 4.19, 0.089], [2.179, 8.328, 2.108], [4.383, 4.833, 7.335], [1.42, 6.937, 8.136], [10.265, 4.97, 9.341], [10.54, 11.03, 0.489], [2.652, 2.123, 1.337], [3.888, 11.031, 3.969], [9.866, 9.252, 3.129], [9.073, 2.133, 8.85], [4.305, 7.374, 10.207], [4.533, 10.607, 0.058], [2.731, 4.622, 3.859], [6.755, 1.952, 0.189], [0.796, 1.884, 3.804], [1.079, 9.654, 5.433], [3.626, 7.498, 5.158], [7.609, 8.975, 0.036], [9.44, 0.505, 5.595], [0.723, 4.075, 6.462], [3.413, 9.768, 7.709], [7.872, 5.763, 1.446], [5.694, 3.342, 3.339], [10.516, 7.483, 0.34], [5.065, 6.979, 2.318], [10.655, 6.156, 3.466], [6.592, 0.097, 8.375], [3.418, 1.763, 6.475], [1.498, 1.975, 9.417]], "O": [[6.602, 10.763, 0.271], [9.005, 5.676, 4.834], [2.902, 10.864, 5.877], [9.277, 4.237, 2.344], [3.876, 8.801, 0.876], [10.935, 3.921, 0.083], [10.468, 8.106, 8.148], [8.962, 2.126, 0.027], [1.351, 0.902, 0.1], [7.755, 7.845, 6.082], [2.829, 8.209, 9.079], [9.353, 7.259, 2.196], [4.206, 5.392, 5.297], [0.05, 3.037, 8.38], [9.627, 9.109, 10.43], [0.725, 6.292, 10.097], [5.692, 10.319, 3.335], [0.958, 5.346, 4.741], [10.176, 0.266, 9.37], [8.842, 10.316, 1.629], [8.251, 1.289, 7.134], [2.747, 0.848, 8.269], [10.486, 1.651, 2.135], [2.319, 5.055, 7.609], [2.707, 9.178, 3.932], [10.482, 2.664, 5.28], [10.489, 10.302, 6.896], [2.135, 2.902, 5.293], [5.921, 11.034, 6.409], [4.882, 8.551, 6.638], [4.823, 5.321, 9.366], [2.102, 8.191, 6.52], [8.337, 10.037, 4.383], [4.798, 1.861, 4.622], [10.78, 8.062, 4.64], [8.041, 1.611, 4.45], [6.864, 3.88, 5.081], [3.691, 6.066, 0.665], [2.392, 0.851, 2.904], [8.532, 4.156, 8.579], [4.961, 10.044, 9.134], [0.365, 9.26, 1.517], [6.341, 5.868, 7.271], [5.649, 7.623, 4.271], [4.51, 1.577, 0.41], [3.189, 6.693, 3.202], [2.609, 3.478, 10.655], [8.869, 6.125, 10.636], [6.916, 1.873, 9.254], [6.407, 7.531, 9.757], [6.407, 5.359, 2.925], [10.754, 5.712, 7.363], [6.72, 7.565, 1.27], [0.873, 6.613, 1.775], [7.982, 9.573, 8.446], [11.015, 10.965, 4.252], [1.423, 3.631, 2.415], [4.03, 3.736, 2.207], [6.937, 2.178, 2.179], [6.635, 4.264, 0.161], [4.973, 2.843, 7.281]]}}, "structure_relaxed_by_dft": {"cubic_cell_side_angstrom": 11.038, "positions_angstrom": {"Ge": [[9.939, 3.014, 1.195], [9.808, 9.718, 8.522]], "In": [[8.824, 3.566, 4.371], [1.637, 5.057, 0.627], [6.762, 5.996, 5.108], [6.503, 1.998, 6.025], [6.533, 7.965, 7.756], [7.007, 5.316, 9.343], [9.723, 7.194, 6.286], [6.454, 9.376, 5.083], [7.435, 0.291, 2.804], [4.533, 4.178, 0.071], [2.17, 8.311, 2.12], [4.396, 4.827, 7.32], [1.417, 6.924, 8.121], [10.249, 4.963, 9.32], [10.539, 11.007, 0.492], [2.652, 2.129, 1.335], [3.877, 11.009, 3.982], [9.852, 9.234, 3.12], [9.059, 2.127, 8.825], [4.308, 7.38, 10.194], [4.517, 10.605, 0.08], [2.725, 4.6, 3.854], [6.748, 1.977, 0.183], [0.793, 1.867, 3.797], [1.072, 9.634, 5.429], [3.613, 7.473, 5.161], [7.599, 8.976, 0.052], [9.425, 0.505, 5.575], [0.723, 4.062, 6.45], [3.402, 9.756, 7.718], [7.86, 5.765, 1.446], [5.675, 3.344, 3.348], [10.503, 7.474, 0.332], [5.047, 6.958, 2.317], [10.639, 6.13, 3.451], [6.568, 0.092, 8.369], [3.412, 1.757, 6.482], [1.486, 1.968, 9.407]], "O": [[6.587, 10.767, 0.304], [8.989, 5.663, 4.82], [2.873, 10.849, 5.884], [9.274, 4.242, 2.342], [3.863, 8.797, 0.882], [10.93, 3.913, 0.07], [10.46, 8.086, 8.125], [8.944, 2.133, 0.023], [1.367, 0.891, 0.104], [7.751, 7.842, 6.064], [2.807, 8.207, 9.086], [9.33, 7.254, 2.19], [4.226, 5.364, 5.275], [0.051, 3.029, 8.356], [9.616, 9.095, 10.401], [0.731, 6.29, 10.078], [5.675, 10.309, 3.317], [0.963, 5.336, 4.737], [10.178, 0.281, 9.359], [8.83, 10.296, 1.612], [8.234, 1.275, 7.115], [2.764, 0.833, 8.288], [10.462, 1.634, 2.133], [2.33, 5.049, 7.586], [2.703, 9.162, 3.94], [10.462, 2.654, 5.275], [10.49, 10.298, 6.883], [2.131, 2.887, 5.285], [5.895, 11.003, 6.396], [4.855, 8.527, 6.65], [4.813, 5.326, 9.347], [2.089, 8.164, 6.513], [8.323, 10.018, 4.365], [4.786, 1.856, 4.621], [10.771, 8.041, 4.623], [8.023, 1.605, 4.427], [6.853, 3.871, 5.09], [3.693, 6.059, 0.664], [2.399, 0.85, 2.897], [8.51, 4.148, 8.571], [4.957, 10.01, 9.149], [0.373, 9.244, 1.508], [6.346, 5.864, 7.259], [5.629, 7.614, 4.265], [4.506, 1.605, 0.377], [3.168, 6.671, 3.2], [2.598, 3.476, 10.625], [8.863, 6.117, 10.616], [6.903, 1.874, 9.233], [6.411, 7.526, 9.747], [6.4, 5.352, 2.928], [10.734, 5.692, 7.348], [6.701, 7.559, 1.274], [0.866, 6.596, 1.772], [7.972, 9.565, 8.426], [10.996, 10.937, 4.23], [1.395, 3.617, 2.413], [4.012, 3.742, 2.209], [6.913, 2.189, 2.176], [6.627, 4.271, 0.168], [4.971, 2.829, 7.289]]}}, "run_times": ["melt and quench on the learned potential PET-MAD-S 1.6, 6 runs (101 atoms): 2,696 to 5,294 s each on 16 vCPUs (AMD EPYC, Intel Xeon).", "r²SCAN response to a field in our DFT code, 3 runs (101 atoms): 30 to 37 s each on one H100."]}